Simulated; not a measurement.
{"formula": "In2Sn2O7", "space_group": "Fd-3m", "property": "Bader charges", "method": {"name": "r²SCAN, with Bader's analysis of the density", "program": "our DFT code", "known_error": "In our tests on over 100 crystals, our DFT code's and VASP's mean charges of an element differed by 0.01 e in the median, and by about 0.3 e at most, in perchlorates, where our DFT code's match a calculation with all the electrons."}, "notes": ["Sites are numbered by element in the order of the structure's list, and are given only where an element's atoms differ by 0.05 e or more.", "A Bader charge is not an oxidation state: in a salt it's usually smaller, and in an alloy it also counts how the atoms share the space.", "Our own script averages the atoms' charges, and gives any maximum of the density on a bond between two like atoms of a non-metal or metalloid to those atoms.", "The values leave out spin–orbit coupling.", "The remaining notes are on the crystal's structure and ground state.", "The gap of an oxide of Zn, Cd, In or tetravalent Sn in r²SCAN is often half the real one."], "structure": {"origin_choice": 2, "cell": {"a": 10.235}, "sites": [["In", "16c", 0, 0, 0], ["Sn", "16d", 0.5, 0.5, 0.5], ["O", "8a", 0.125, 0.125, 0.125], ["O", "48f", 0.4087, 0.125, 0.125]], "relaxed_in": "r²SCAN", "starting_structure": "a calculated one from the Alexandria database"}, "values": {"mean_charges_e": {"In": 2.0, "Sn": 2.57, "O": -1.31}, "charges_of_unlike_sites_e": {"O1": -1.25, "O2": -1.32}, "mean_basin_volumes_Å3": {"In": 12.4, "Sn": 9.9, "O": 12.8}}, "ground_state": {"method": "r²SCAN", "program": "our DFT code", "energy_above_hull_meV_per_atom": 100, "magnetic_order": "none"}, "run_times": {"this_property": ["Our DFT code, r²SCAN single point with Bader charges (22 atoms, 5×5×5 k-mesh): 15 s on 4 vCPUs (AMD EPYC)."]}}